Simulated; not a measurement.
{"formula": "AgV2Br6", "space_group": "P-31m", "property": "relaxed structure and formation energy", "method": {"name": "r²SCAN+U+rVV10 (U = 1 eV on V)", "program": "dft", "known_error": "On oxides and halides with a U in our tests, it missed measured formation enthalpies by 0.03 eV per atom and volumes by 2% on average. Its competing phases and elements may have used any of our builds. Put on one zero, their energies agreed within 0.13 meV per atom in nine of ten, but about one magnetic run in fifty ended in another state."}, "notes": ["A learned potential took the relaxation's first steps, and DFT finished it. No distortion of lower symmetry was looked for, except any that an order of spins or orbitals brings, so the crystal may be unstable against one.", "The hull is built from a list of measured and predicted phases of these elements, in the same method. Most of those were relaxed by a learned potential and then loosely by DFT, which in a few left the potential's cell as it was.", "The energies of the metals with a U, and of O₂, F₂ and Cl₂, each have a shift that is fitted to measured formation enthalpies.", "The states at the Fermi level are averaged over about 0.1 eV.", "The formation energy is relative to fcc Ag, V's fitted energy and solid Br₂.", "Our list of phases has no other structure of this formula, so none was compared.", "r²SCAN+U+rVV10 can choose the wrong magnetic order, or give one to a crystal that really has none."], "caution": "Some of these results are doubtful; see the notes after them.", "structure": {"cell": {"a": 6.578, "c": 6.186}, "sites": [["Ag", "1a", 0, 0, 0], ["V", "2d", "1/3", "2/3", 0.5], ["Br", "6k", 0.3563, 0, 0.2612]], "relaxed_in": "r²SCAN+U+rVV10 (U = 1 eV on V)", "before_relaxation": {"source": "a calculated one from the Alexandria database", "space_group": "P-31m", "cell": {"a": 6.625, "c": 6.337}, "sites": [["Ag", "1a", 0, 0, 0], ["V", "2d", "1/3", "2/3", 0.5], ["Br", "6k", 0.3589, 0, 0.2679]]}}, "values": {"formation_energy_eV_per_atom": -0.938, "energy_above_hull_meV_per_atom": 27, "band_gap_eV": 0.0, "states_at_fermi_level_per_eV_per_atom": 0.42, "unenhanced_sommerfeld_coefficient_mJ_per_K2_per_mol_of_atoms": 0.99, "density_g_per_cm3": 4.94, "volume_Å3_per_atom": 25.75, "magnetic_order": "ferromagnetic", "kind_of_order_is_decided_in_this_method": true, "net_moment_μB_per_formula_unit": 5.0, "dimensions_of_bonding": 3, "is_polar": false, "nearest_neighbours_Å": {"V–Br": 2.58, "Ag–Br": 2.85}, "neighbours": {"Ag": "6 Br at 2.85 Å [AgBr₆ octahedron]", "V": "6 Br at 2.58 Å [VBr₆ octahedron, angles 85 to 94°]", "Br": "2 V at 2.58 Å (95° apart) and 1 Ag at 2.85 Å"}, "shortest_distances_of_other_pairs_Å": {"V–V": 3.8}, "lowest_mixture_of_other_formulas": [{"formula": "VBr3", "space_group": "P-1", "share_of_atoms": 0.444, "formation_energy_eV_per_atom": -1.048, "structure_is_by_analogy": true}, {"formula": "VBr2", "space_group": "P-3m1", "share_of_atoms": 0.333, "formation_energy_eV_per_atom": -1.209, "structure_is_from": "the Materials Project"}, {"formula": "AgBr", "space_group": "Fm-3m", "share_of_atoms": 0.222, "formation_energy_eV_per_atom": -0.436, "structure_is_from": "the Materials Project"}], "energy_above_that_mixture_meV_per_atom": 27}, "notes_on_the_results": {"notes": ["Through its 6 Br, Ag shares corners with 12 V. Through its 6 Br, V shares edges with 3 V, and corners with 6 Ag.", "In its magnetic order, a distortion strains the crystal by up to 0.4% and shifts atoms by up to 0.02 Å, which is averaged out in the structure that is given.", "Occupations of the d shells' natural orbitals, out of 1 for each spin, with U = 1 eV on V: V, majority 0.99 × 2, 0.61, 0.24 × 2 and minority 0.18, 0.17, 0.05 × 2, 0.04.", "The electrons with a U may settle in several states, and this is the lowest that a search found in this cell.", "The crystal comes out as a metal with its U, which suits insulators: a U favours moments, and an order of charges or orbitals that would open a gap can be missed."]}, "run_times": {"relaxation_and_ground_state": ["The learned potential PET-OMat, first guess at the structure, which DFT may not use (9 atoms): 7 s on 4 vCPUs (AMD EPYC).", "r²SCAN+U+rVV10 single point, 2 runs (9 atoms, 4×4×4 k-mesh, spin-polarised): 45 to 74 s each on 4 vCPUs (Intel Xeon).", "r²SCAN+U+rVV10 search for the lowest filling of the orbitals, 3 runs (9 atoms, 12 k-points, spin-polarised, light settings): 22 s to 3.5 min each on 4 vCPUs (Intel Xeon), summing to 5.2 min.", "r²SCAN+U+rVV10 single point, 9 runs (9 atoms): from 10 s to 76 s (both of those: 4×4×4 k-mesh, spin-polarised) on 4 vCPUs (Intel Xeon), summing to 4.0 min.", "r²SCAN+U+rVV10 single point, 15 runs (spin-polarised): from 8 s (9 atoms, 90 k-points, light settings) to 2.8 min (36 atoms, 120 k-points) on 16 vCPUs, summing to 6.0 min.", "r²SCAN+U+rVV10 relaxation, 6 runs (spin-polarised): from 23 s (9 atoms, 192 k-points, 5 steps) to 2.6 min (18 atoms, 240 k-points, 4 steps) on 16 vCPUs, summing to 5.8 min.", "r²SCAN+U+rVV10 single point with band energies, 3 runs (9 atoms, 480 k-points, spin-polarised): from 28 s (bands at 51 k-points) to 63 s (bands at 272 k-points) on 16 vCPUs, summing to 2.1 min.", "Together these used 4.5 vCPU-hours."]}}